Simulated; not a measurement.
{"formula": "Pd8Ga2As", "space_group": "C2/m", "property": "plasma frequency and Fermi velocity", "method": {"name": "r²SCAN", "program": "The DFT code and BoltzTraP2 26.3.1", "known_error": "In our tests on 28 metals, its plasma frequencies missed the measured ones by 13% in the median and were mostly too high, most of all in the magnets Fe and FeSn, at 1.7 and 2.6 times the measured."}, "notes": ["BoltzTraP2 interpolated the bands from 2684 irreducible k-points. The sums over the Fermi surface are at 300 K, without spin–orbit coupling. The plasma frequency is Drude's, unscreened. All electrons are taken to have one mean free path λ, which isn't calculated. Correlations that make electrons heavier are left out."], "structure": {"cell": {"a": 15.237, "b": 4.108, "c": 5.581, "beta": 106.71}, "sites": [["Pd", "4i", 0.0982, 0, 0.4431], ["Pd", "4i", 0.1571, 0, 0.9652], ["Pd", "4i", 0.2892, 0, 0.6944], ["Pd", "4i", 0.4752, 0, 0.234], ["Ga", "4i", 0.3167, 0, 0.283], ["As", "2a", 0, 0, 0]], "relaxed_in": "r²SCAN", "starting_structure": "a calculated one from the Alexandria database"}, "values": {"plasma_frequency_eV": 3.6, "rms_fermi_velocity_1e5_m_per_s": 4.81, "resistivity_times_mean_free_path_1e-16_ohm_m2": 19.8, "lowest_plasma_frequency_eV": 2.98, "highest_plasma_frequency_eV": 4.43, "resistivity_times_mean_free_path_along_best_axis_1e-16_ohm_m2": 14.0, "resistivity_times_mean_free_path_along_worst_axis_1e-16_ohm_m2": 25.9}, "ground_state": {"method": "r²SCAN", "program": "dft", "energy_above_hull_meV_per_atom": 21, "magnetic_order": "none"}, "notes_on_the_results": {"notes": ["The plasma frequency is 4.43 eV along b, 3.22 at 15° from c and 2.98 at 15° from the normal to the bc plane, with a root mean square of 3.60. On their own k-mesh, these sums have 0.33 states per eV and atom at the Fermi level.", "The resistivity times λ is 14.0 × 10⁻¹⁶ Ω m² along b, 24.3 at 2° from the normal to the ab plane and 25.9 at 2° from a, with a harmonic mean of 19.8."]}, "run_times": {"this_property": ["r²SCAN single point with band energies, 10 runs (11 atoms, 280 k-points): from 16 s (bands at 137 k-points) to 33 s (bands at 894 k-points) on 16 vCPUs (AMD EPYC), summing to 4.1 min.", "BoltzTraP2, band interpolation and Boltzmann transport, 4 runs (11 atoms, 5 bands): from 5 s (137 irreducible k-points) to 31 s (2,684 irreducible k-points) on 4 vCPUs (Intel Xeon), summing to 48 s.", "Together these used 69 vCPU-minutes."]}}